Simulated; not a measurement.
{"formula": "NiI2", "space_group": "R-3m", "property": "the electronic and static permittivities, Born charges and optical vibrations at Γ", "method": {"name": "a repeat of the dielectric response, starting from the crystal as relaxed in r²SCAN+U+rVV10 (U = 2.4 eV on Ni)", "program": "VASP 6.6.1", "run_in": "PBEsol+U", "the_first_calculation_was_run_in": "PBEsol+U", "as_run": ["VASP calculated the response to a field by perturbation theory, and the vibrations at Γ from displacements in PBEsol+U, for the crystal as our DFT code relaxed it, in its magnetic order."], "by_quantity": ["birefringence: PBEsol+U, of the electrons alone, at long wavelengths, on the crystal relaxed again in that; in size", "electronic permittivity, static permittivity: PBEsol+U, on the crystal relaxed again in that", "refractive index: PBEsol+U, of the electrons alone, at long wavelengths, on the crystal relaxed again in that"], "the_first_calculation_in_general": "Perturbation theory gives the electronic permittivity and Born charges, without dispersion corrections. Where it can't take the ground state's functional, the crystal is relaxed in another. Harmonic vibrations give the ions' part. Against measurements, r²SCAN's electronic permittivity was typically 5% off (HSE06's 2%), at worst 31% high or 66% low, and the top frequency 3%. Across 120 crystals, r²SCAN's static permittivity was typically 4% off below 20, and 21% above. Our DFT code gives the electrons' response and force constants. A repeat uses VASP. Our own scripts take slopes where VASP gives only forces or Berry phases, impose symmetry and sum rules, find the modes, and apply Gonze and Lee's formulas.", "caveats": ["VASP's response to a field is on a fixed k-mesh, and unlike our DFT code's has no test of its own error."]}, "notes": ["VASP calculated the response to a field by perturbation theory, and the vibrations at Γ from displacements in PBEsol+U, for the crystal as our DFT code relaxed it, in its magnetic order.", "VASP's response to a field is on a fixed k-mesh, and unlike our DFT code's has no test of its own error."], "structure": {"cell": {"a": 3.948, "c": 19.915}, "sites": [["Ni", "3a", 0, 0, 0], ["I", "6c", 0, 0, 0.2555]], "relaxed_in": "r²SCAN+U+rVV10 (U = 2.4 eV on Ni)", "starting_structure": "a calculated one from the Materials Project"}, "values": {"electronic_permittivity": 5.77, "static_permittivity": 7.1, "refractive_index": 2.403, "birefringence": 0.341, "lowest_optical_vibration_at_Γ_in_cm⁻¹": 76, "highest_vibration_at_Γ_without_the_longitudinal_shift_in_cm⁻¹": 192, "highest_vibration_at_Γ_with_the_longitudinal_shift_in_cm⁻¹": 196}, "notes_on_the_results": {"notes": ["Electronic permittivity ε∞, with the ions held: 6.31 in the plane of a and b and 4.71 along c, with a mean of 5.77. Well below the gap and above the vibrations, the mean gives a refractive index of 2.403, and the birefringence is 0.341, with the lower index for a field along c.", "Born charges in e, as means over directions: Ni +1.63 (principal values +0.85, +2.01 and +2.01), I −0.81 (principal values −1.01, −1.01 and −0.42).", "Static permittivity, with the ions free and the cell held: 8.14 in the plane of a and b and 4.94 along c, with a mean of 7.07. Of the 1.30 that the ions add to the mean, 1.22 comes from the vibration at 160 cm⁻¹ (kinetic energy 81% Ni and 19% I). The polar vibrations' mean frequency, weighted by what each adds and taken over inverse squares, is 162 cm⁻¹.", "Optical vibrations at Γ, without the longitudinal shift, in cm⁻¹: 76 (×2), 124, 160* (×2), 192*. Those marked * are infrared-active. The lowest one's kinetic energy is 100% I, and the highest one's 81% Ni and 19% I. With the field that a long polar wave brings, the highest frequency in any direction is 196 cm⁻¹."]}, "run_times": {"this_calculation": ["VASP, PBEsol+U DFPT permittivity and Born charges with their ground state (6 atoms, 432 k-points, spin-polarised): 25 min on 32 vCPUs (AMD EPYC).", "VASP, PBEsol+U forces in one displaced cell for Γ phonons, 3 runs (6 atoms, 128 k-points, spin-polarised): 77 s to 1.8 min each on 16 vCPUs, summing to 4.5 min.", "Together these used 15 vCPU-hours."]}}